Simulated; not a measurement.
{"formula": "SiPN3", "space_group": "Cc", "property": "piezoelectric response", "method": {"name": "r²SCAN, from the Berry phases and stresses of strained cells, the Born charges and the vibrations at Γ, at 0 K", "program": "dft", "known_error": "In our tests of r²SCAN on three crystals like wurtzite, d₃₃ was 2 to 20% from the measured one, and a soft crystal's coefficients, or those whose electrons' and atoms' parts largely cancel, can be much further off."}, "notes": ["The coefficients are the independent ones of one domain, in Voigt's notation, with x along a and y in the plane of a and b. e is for a held strain, and d for a free crystal. Both change sign in the inverted crystal.", "The remaining notes are on the crystal's structure and ground state.", "The gap in r²SCAN is typically 20 to 30% too narrow, by our tests."], "caution": "The crystal's structure or ground state is in some doubt; see the notes after the results.", "values": {"largest_longitudinal_e_C_per_m2": 0.44, "largest_longitudinal_d_pC_per_N": 2.2, "largest_shear_d_pC_per_N": 4.5, "size_of_hydrostatic_d_pC_per_N": 0.9, "largest_longitudinal_g_mV_m_per_N": 31.1, "largest_thickness_coupling_k2_percent": 0.9, "largest_shear_thickness_coupling_k2_percent": 2.2, "largest_clamped_film_e31f_C_per_m2": 0.42, "largest_harvesting_figure_GPa": 2.5, "e_C_per_m2": {"e11": 0.01, "e12": -0.04, "e13": 0.01, "e15": 0.09, "e24": -0.34, "e26": 0.0, "e31": -0.02, "e32": -0.43, "e33": -0.07, "e35": 0.03}, "d_pC_per_N": {"d11": 0.1, "d12": -0.1, "d13": 0.0, "d15": 0.6, "d24": -4.5, "d26": -0.1, "d31": 0.2, "d32": -1.1, "d33": -0.1, "d35": 0.2}, "elastic_constants_GPa": {"C11": 256, "C12": 76.8, "C13": 29.5, "C22": 408, "C23": 54.0, "C33": 373, "C44": 75.1, "C55": 151, "C66": 88.8, "C15": -2.8, "C25": -2.6, "C35": 1.0, "C46": -1.3}}, "structure": {"cell": {"a": 5.249, "b": 9.133, "c": 9.361, "beta": 90.18}, "sites": [["Si", "4a", 0, 0.1593, 0], ["Si", "4a", 0.1761, 0.3388, 0.2485], ["P", "4a", 0.0059, 0.1713, 0.4949], ["P", "4a", 0.1845, 0.331, 0.7462], ["N", "4a", 0.0749, 0.011, 0.4651], ["N", "4a", 0.1056, 0.4897, 0.7161], ["N", "4a", 0.2097, 0.2894, 0.4254], ["N", "4a", 0.222, 0.279, 0.919], ["N", "4a", 0.4612, 0.2844, 0.6749], ["N", "4a", 0.4698, 0.2848, 0.1693]], "relaxed_in": "r²SCAN", "starting_structure": "a calculated one from the Alexandria database"}, "ground_state": {"method": "r²SCAN", "program": "dft", "energy_above_hull_meV_per_atom": 17, "magnetic_order": "none"}, "notes_on_the_results": {"notes": ["The longitudinal e is largest in size along (x, y, z) = (0.00, 0.80, 0.60), at −0.44 C/m². Of that, +0.13 comes from the electrons with the atoms held, and −0.57 from the atoms' shifts.", "A plate's most nearly longitudinal thickness vibration has a coupling k² of up to 0.9%, with the plate's normal along (x, y, z) = (0.00, 0.75, 0.66). Along it, the static permittivity with the cell held is 7.7, and the stiffness against stretching is 301 GPa. A shear thickness vibration's k² is up to 2.2%, with the normal along b. Its motion is along (x, y, z) = (0.10, 0.00, 0.99), with an e of 0.33 C/m² in size and a stiffness at zero field of 74.9 GPa. The static permittivity along that normal is 7.6.", "In a film that its substrate holds in the plane, the transverse coefficient e₃₁,f, which is the charge on its faces for a stretch in the plane, is up to 0.42 C/m² in size, with the film's normal along (x, y, z) = (0.18, 0.00, 0.98). With that normal, e₃₁,f is −0.42 C/m² for a stretch along (x, y, z) = (0.00, 1.00, 0.00), against −0.03 for one across that. Of the −0.42, +0.18 comes from the electrons with the atoms held, and −0.60 from the atoms' shifts, to which the vibration at 924 cm⁻¹ (74% N and 20% Si, by kinetic energy) gives −0.56. The harvesting figure e₃₁,f²/ε is up to 2.5 GPa, with the normal along (x, y, z) = (0.17, 0.00, 0.98), where the film's relative permittivity is 8.0.", "In size, the largest longitudinal d is 2.2 pC/N, along (x, y, z) = (0.00, 0.81, 0.58). The largest voltage coefficient g of a plate with electrodes on its faces, which is d over the free crystal's permittivity, both along its normal, is 31.1 mV m/N, along (x, y, z) = (0.00, 0.82, 0.57). The largest shear coefficient of any cut is 4.5 pC/N in size, with the field along b, and the shear in a plane that contains the field. The hydrostatic coefficient, which is the polarisation that an equal pressure on all sides gives, is 0.9 pC/N in size.", "The remaining notes are on the crystal's structure and ground state.", "Another structure of this formula, one from the Materials Project in space group P2_1, lies 8 meV per atom below the crystal."]}, "run_times": {"this_property": ["r²SCAN DFPT Γ-point phonons, permittivity and Born charges with their ground state (20 atoms, 48 k-points, further k-points of its own for the field's response): 54 s on 16 vCPUs (Intel Xeon).", "r²SCAN single point with Berry-phase polarisation, 5 runs (20 atoms, 75 k-points): 17 to 24 s each on 4 vCPUs (Intel Xeon), summing to 94 s.", "r²SCAN single point with Berry-phase polarisation, 4 runs (20 atoms, 75 k-points): 8 to 17 s each on 16 vCPUs (Intel Xeon), summing to 41 s.", "Together these used 32 vCPU-minutes."]}}